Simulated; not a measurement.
{"material": "Pm-3m ScPt(110) on P4/mmm CoPt(100)", "family": "joints between two conductors", "design": {"substrate": "CoPt", "film": "ScPt", "fit": 1}, "method": "One abrupt interface between two stoichiometric slabs in vacuum, at 0 K, with the film strained to the substrate. Indices are on the axes of each space group's standard setting. Each crystal was relaxed beforehand in r²SCAN+rVV10 in VASP. The learned potential PET-MAD ranked its faces and endings, and with D3 chose the arrangement, and but for magnetic metals and some other magnets set the film's thinning and inner displacements and each slab's far face, which DFT holds as they are. r²SCAN+rVV10 in our DFT code (PAW, 480 eV, dipole correction) relaxed up to 6 Å on each side of the interface, and the same atoms of each slab alone, for up to three pairs of endings. The values are those of the pair with the highest work of separation less the cost of its two cuts, which is the potential's less what the bare slabs gain in DFT.", "check_against_measurements": {"summary": "The works were compared with published values for 30 pairs. The 6 pairs of solid elements, whose values rest on estimated surface energies, were 0.27 J/m² off (root mean square), but the 24 of a metal on a carbide, nitride or boride, mostly measured as liquid drops and then raised by 28% (the median by which the solid metals' calculated surface energies exceed their liquids' measured surface tensions), were 1.3 J/m² too high on average, and their differences hardly beat predicting none (1.15 against 1.26 J/m²). The work functions of 41 faces, nearly all of elements, were 0.31 eV off, and 0.11 eV too low on average. Works between other compounds, and the distance, are unchecked. About a fifth of the library was added after this comparison: most of its magnets, ordered alloys and semimetals, every crystal of over 24 atoms, and those with Pr, Nd or a noble gas.", "properties": {"work of separation": {"bar": "missed, with an error in a change of 1.18 J/m², against a bar of 0.45 and 1.44 for predicting no change", "least_change_taken_as_resolved": "1.45 J/m²"}, "contact potential": {"bar": "missed, with an error in a change of 0.41 eV, against a bar of 0.30 and 0.82 for predicting no change", "least_change_taken_as_resolved": "0.45 eV"}}}, "warnings": ["Nothing tests how far the two crystals would react in time, or whether this interface could be grown. Other faces, endings or oxygen contents can give very different values."], "substrate": {"formula": "CoPt", "space_group": "P4/mmm", "lattice_lengths_A": [2.672, 2.672, 3.711], "face": "(100)", "cells_in_the_ending": 1, "outer_planes_before_relaxing": "Pt, Co at 1.3 Å, Pt at 2.7 Å", "on_the_relaxed_bare_face": "each element's outermost atom lies at a depth of 0.0 Å for Pt and 1.3 Å for Co", "bare_work_function_eV": 4.72}, "film": {"formula": "ScPt", "space_group": "Pm-3m", "lattice_lengths_A": [3.282, 3.282, 3.282], "face": "(110)", "cells_in_the_ending": 1, "outer_planes_before_relaxing": "ScPt, ScPt at 2.3 Å", "on_the_relaxed_bare_face": "each element's outermost atom lies at a depth of 0.0 Å for Sc and 0.3 Å for Pt", "note": "The lattice lengths are the unstrained crystal's, and the bare levels the strained film's.", "bare_work_function_eV": 3.69}, "fit": "2 cells of ScPt(110) on 3 of CoPt(100), with [1-10] along [011], in 29.7 Å² and 50 atoms; the film is strained by −0.3% and −2.1% in the plane and +1.3% along its normal", "values": {"work_of_separation_J_per_m2": 3.91, "shortest_distance_across_A": 2.59, "contact_potential_eV": -1.03}, "standard_errors": {}, "definitions": {"work_of_separation_J_per_m2": "The energy to part the interface into two relaxed slabs, with the film still strained.", "shortest_distance_across_A": "The shortest distance between an atom of the substrate and one of the film.", "contact_potential_eV": "The film's work function less the substrate's, on the bare faces that join."}, "search": ["the learned potential PET-MAD, with D3's dispersion, relaxed 32 placings of 2 pairs of endings, and has a work of separation of 4.56 J/m² for this one", "CoPt ends, before relaxing and in one cell of its face, in Pt, Co at 1.3 Å, Pt at 2.7 Å", "ScPt ends, before relaxing and in one cell of its face, in ScPt, ScPt at 2.3 Å", "CoPt's (100) is (110) on the fcc-like axes that are often used for it", "the potential has no spin, and was given Ni in place of Co", "in the search, ferromagnetic CoPt kept its bulk's structure throughout"], "other_endings": ["in the same DFT with CoPt ending in Co, Pt at 1.3 Å, Co at 2.7 Å, which ranks 0.54 J/m² behind: contact potential −0.79 eV and work of separation 3.11 J/m², with a bare work function of 4.48 eV for CoPt and Sc–Co nearest across (its joined cell's furthest atom, of Co, moved 0.22 Å)"], "bonding": "shortest distance across 2.59 Å (Sc–Pt, the film's atom first); contacts within 1.17 times their covalent radii and 0.7 Å of both atoms' shortest: Sc–Pt 20.2 per nm² at 2.59–2.82 Å, Pt–Pt 13.4 per nm² at 2.76–2.78 Å, Sc–Co 3.4 per nm² at 3.06 Å", "structure": {"cell_A": [[2.672, 3.711, 0.0], [-5.344, 3.711, 0.0], [0.0, 0.0, 38.4]], "symbols": "Co Pt Co Pt Co Pt Co Pt Co Pt Co Pt Co Pt Co Pt Co Pt Co Pt Co Pt Co Pt Co Pt Co Pt Co Pt Sc Pt Sc Pt Sc Pt Sc Pt Sc Pt Sc Pt Sc Pt Sc Pt Sc Pt Sc Pt", "substrate_atoms": 30, "positions_from_the_learned_potential_A": [[-2.67, 3.71, 7.51], [-1.34, 5.57, 8.84], [-2.67, 3.71, 10.18], [-1.34, 5.57, 11.51], [-2.67, 3.71, 12.85], [-1.34, 5.57, 14.19], [-2.67, 3.71, 15.52], [-1.34, 5.57, 16.86], [-2.67, 3.71, 18.19], [-1.34, 5.57, 19.53], [0.0, 0.0, 7.51], [1.34, 1.86, 8.84], [0.0, 0.0, 10.18], [1.34, 1.86, 11.51], [0.0, 0.0, 12.85], [1.34, 1.86, 14.19], [0.0, 0.0, 15.52], [1.34, 1.86, 16.86], [0.0, 0.0, 18.19], [1.34, 1.86, 19.53], [-0.0, 3.71, 7.51], [-1.34, 1.86, 8.84], [-0.0, 3.71, 10.18], [-1.34, 1.86, 11.51], [-0.0, 3.71, 12.85], [-1.34, 1.86, 14.19], [-0.0, 3.71, 15.52], [-1.34, 1.86, 16.86], [-0.0, 3.71, 18.19], [-1.34, 1.86, 19.53], [-2.67, 3.71, 30.89], [-2.67, 6.49, 30.61], [-1.33, 5.56, 28.5], [-4.01, 4.64, 28.55], [-2.66, 3.72, 26.19], [-2.66, 6.5, 26.19], [-1.33, 5.57, 23.77], [-3.96, 4.57, 23.9], [-2.67, 3.71, 21.12], [-2.68, 6.62, 21.73], [0.0, 1.85, 30.89], [0.0, 4.63, 30.61], [1.34, 3.71, 28.5], [-1.34, 2.78, 28.55], [0.01, 1.86, 26.19], [0.01, 4.64, 26.19], [1.34, 3.71, 23.96], [-1.37, 2.86, 23.91], [0.0, 1.86, 21.72], [0.01, 4.52, 21.73]], "relaxed_positions_A": [[-2.67, 3.71, 7.51], [-1.34, 5.57, 8.84], [-2.67, 3.71, 10.18], [-1.34, 5.57, 11.51], [-2.67, 3.71, 12.85], [-1.34, 5.57, 14.19], [-2.67, 3.71, 15.52], [-1.34, 5.56, 16.87], [-2.67, 3.71, 18.14], [-1.33, 5.56, 19.56], [0.0, 0.0, 7.51], [1.34, 1.86, 8.84], [0.0, 0.0, 10.18], [1.34, 1.86, 11.51], [0.0, 0.0, 12.85], [1.34, 1.86, 14.19], [0.0, -0.0, 15.53], [1.33, 1.86, 16.85], [0.02, 0.0, 18.16], [1.38, 1.86, 19.52], [0.0, 3.71, 7.51], [-1.34, 1.86, 8.84], [0.0, 3.71, 10.18], [-1.34, 1.86, 11.51], [0.0, 3.71, 12.85], [-1.34, 1.86, 14.19], [-0.0, 3.71, 15.53], [-1.33, 1.85, 16.85], [-0.02, 3.71, 18.16], [-1.37, 1.84, 19.52], [-2.67, 3.7, 30.93], [-2.67, 6.48, 30.65], [-1.34, 5.55, 28.53], [-4.01, 4.63, 28.58], [-2.67, 3.7, 26.23], [-2.67, 6.49, 26.23], [-1.33, 5.56, 23.8], [-3.97, 4.57, 23.92], [-2.67, 3.71, 21.2], [-2.68, 6.62, 21.74], [-0.0, 1.84, 30.93], [-0.0, 4.62, 30.65], [1.34, 3.7, 28.53], [-1.34, 2.77, 28.58], [0.01, 1.85, 26.23], [0.01, 4.63, 26.23], [1.34, 3.71, 23.98], [-1.36, 2.85, 23.93], [0.0, 1.85, 21.72], [0.02, 4.51, 21.74]], "largest_force_eV_per_A": 0.025}, "run_times": ["structure search with the learned potential PET-MAD and D3 (50 atoms): 124 s on 16 vCPUs (AMD EPYC).", "r²SCAN+rVV10 relaxation of a slab in our DFT code, 5 runs (20 to 50 atoms): 26 to 1,187 s each on 16 vCPUs (AMD EPYC, Intel Xeon).", "r²SCAN+rVV10 single point of a slab in our DFT code, 5 runs (20 to 50 atoms): 30 to 671 s each on 16 vCPUs (AMD EPYC, Intel Xeon)."]}